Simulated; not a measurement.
{"formula": "Eu2Co3O8", "space_group": "C2/m", "property": "electric field gradients and quadrupole couplings", "method": {"name": "r²SCAN+U (U = 2.3 eV on Co)", "program": "dft", "known_error": "In our tests on 74 crystals, none a known magnet or with a U, 83 quadrupole couplings lay typically 10% from the measured ones, but small ones can be far off, and in four salts with nearly degenerate d orbitals Fe's Mössbauer splittings were mostly 1.6 to 3 times too large."}, "notes": ["The gradients are for atoms at rest. Vzz is the tensor's principal value of largest size. A coupling is the size of eQVzz/h, for the isotope's tabulated quadrupole moment Q (Stone, IAEA, INDC(NDS)-0833, 2021). A site's number counts its element's sites in the structure's order.", "Spin–orbit coupling is left out, which can move the gradients at and beside Eu. In our tests it moved some heavy elements' by next to nothing, and Bi's in Bi₂Se₃ by over half.", "The gradients are those of the magnetic state, whose order, uneven filling of the orbitals or slight distortion can give a site a gradient or an asymmetry that the structure's symmetry forbids. Where it makes a site's atoms differ, the largest is given. An NQR line leaves out the hyperfine field of that order, which would split it.", "The remaining notes are on the crystal's structure and ground state.", "r²SCAN puts Eu's filled 4f levels too high, which narrows the gap of a compound of divalent Eu or closes it, and its volume can be 5% too small. It also binds trivalent Eu too weakly, by about 0.6 eV for each Eu atom beyond its usual error, in our test against measurement.", "Beside the open 4f shell of trivalent Ce, Eu or Yb, the gap in r²SCAN+U usually opens at the 4f levels, and was 4 to 8 times too narrow in our tests on five oxides.", "r²SCAN+U can choose the wrong magnetic order, or give one to a crystal that really has none."], "caution": "Some of these results are doubtful; see the notes after them.", "structure": {"cell": {"a": 10.901, "b": 5.83, "c": 4.959, "beta": 109.71}, "sites": [["Eu", "4i", 0.2788, 0, 0.8167], ["Co", "2a", 0, 0, 0], ["Co", "4h", 0, 0.2512, 0.5], ["O", "4i", 0.0956, 0, 0.4024], ["O", "4i", 0.3954, 0, 0.5389], ["O", "8j", 0.1011, 0.2192, 0.898]], "relaxed_in": "r²SCAN+U (U = 2.3 eV on Co)", "starting_structure": "a guess, made by putting other elements into another crystal's structure, and relaxing or resizing it with learned potentials"}, "values": {"sites": {"Eu": {"Vzz_1e21_V_per_m2": null}, "Co1": {"Vzz_1e21_V_per_m2": -14.3, "asymmetry": 0.07, "Vzz_axis": "towards a neighbouring O", "isotope": "59Co", "quadrupole_coupling_size_MHz": 145, "highest_NQR_line_MHz": 31.0}, "Co2": {"Vzz_1e21_V_per_m2": -0.97, "asymmetry": 0.1, "Vzz_axis": "at 50° to its shortest bond (to O)", "isotope": "59Co", "quadrupole_coupling_size_MHz": 9.88, "highest_NQR_line_MHz": 2.12}, "O1": {"Vzz_1e21_V_per_m2": -4.61, "asymmetry": 0.58, "isotope": "17O", "quadrupole_coupling_size_MHz": 2.85, "highest_NQR_line_MHz": 0.809}, "O2": {"Vzz_1e21_V_per_m2": -5.21, "asymmetry": 0.89, "isotope": "17O", "quadrupole_coupling_size_MHz": 3.23, "highest_NQR_line_MHz": 0.869}, "O3": {"Vzz_1e21_V_per_m2": -7.34, "asymmetry": 0.78, "isotope": "17O", "quadrupole_coupling_size_MHz": 4.54, "highest_NQR_line_MHz": 1.25}}}, "ground_state": {"method": "r²SCAN+U", "program": "dft", "energy_above_hull_meV_per_atom": 70, "magnetic_order": "antiferromagnetic", "kind_of_order_is_decided_in_this_method": false}, "notes_on_the_results": {"notes": ["In 10²¹ V/m², Vzz comes out as −14.2 (asymmetry 0.07) at Eu. That isn't given as a value, since the f shell isn't half full, and this calculation can't be relied on for which of its orbitals are filled.", "By Löwdin's projections, Co1's d orbitals hold 7.08 electrons, and dxy + dx²−y² − (dxz + dyz)/2 − dz² is −0.54, with z along the axis of Vzz; Co2's d orbitals hold 7.24 electrons, and dxy + dx²−y² − (dxz + dyz)/2 − dz² is −0.12, with z along the axis of Vzz. These counts move charge from anions to cations, so they compare only between sites with like neighbours, and to about 0.03 electron. A positive imbalance makes Vzz more positive, but uneven p orbitals, which aren't counted, often outweigh it.", "Where the asymmetry is near 1, Vzz's sign and axis say little.", "The remaining notes are on the crystal's structure and ground state.", "Its Eu has a moment of about 6 μB, which marks it as trivalent, or nearly so. The real trivalent ion has no moment in its ground state, since its orbital moment, which is left out here, cancels its spin. r²SCAN+U also puts its one empty majority-spin 4f level at or just above the Fermi level, which closes any real gap or makes it far too narrow.", "The magnetic order is undecided, since the lowest states are too close to rank with confidence.", "The gap depends on the order: in r²SCAN+U and on the same k-points, another state, with a net moment of 13.0 μB per formula unit, has a gap that is 0.22 eV narrower.", "The electrons with a U may settle in several states, and this is the lowest that a search found in this cell."]}, "run_times": {"this_property": ["r²SCAN+U single point with electric field gradients (26 atoms, 162 k-points, spin-polarised): 6.3 min on 32 vCPUs (Intel Xeon).", "r²SCAN+U single point (26 atoms, 162 k-points, spin-polarised): 4.5 min on 32 vCPUs (AMD EPYC).", "Together these used 5.8 vCPU-hours."]}}